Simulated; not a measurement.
{"formula": "Y2NbIr4Ga3", "space_group": "P-4m2", "property": "optical response and colour of a metal", "method": {"name": "r²SCAN", "program": "dft", "known_error": "In our tests on 21 metals, its reflectance near 633 nm missed the measured one by 4 percentage points in the median, but by 19 to 28 in copper, TiN and AuAl₂, and in an earlier test by 38 in VN."}, "notes": ["The spectrum is that of independent particles, without local fields or spin–orbit coupling. The free electrons' damping isn't calculated, but taken as 0.1 eV. The transitions between bands are smeared by 0.1 eV, and their lifetimes, which would smooth peaks and dips, are left out.", "A reflectance is a flat surface's at normal incidence, and the colour is that of its mirror reflection in daylight. They and ε are means over polarisations. The film is free-standing and has that mean ε, and the sunlight is AM1.5G. The sphere is far smaller than the wavelength, and a value for a range is a mean over photon energy.", "The lowest plasmon is taken as the first energy at which ε₁ rises through zero with an ε₂ under 2, or under 5 if that zero is sharp. The strongest peak of energy loss can lie far higher. Over 8 eV ε₁ often grazes zero, so the plasmon can be many eV wide, and another zero could have counted. Its energy hasn't been tested against measurement."], "structure": {"cell": {"a": 4.162, "c": 10.636}, "sites": [["Y", "2g", 0, 0.5, 0.2769], ["Nb", "1a", 0, 0, 0], ["Ir", "1c", 0.5, 0.5, 0.5], ["Ir", "1d", 0, 0, 0.5], ["Ir", "2g", 0, 0.5, 0.8592], ["Ga", "1b", 0.5, 0.5, 0], ["Ga", "2g", 0, 0.5, 0.6261]], "relaxed_in": "r²SCAN", "starting_structure": "a calculated one from the Alexandria database"}, "values": {"unscreened_plasma_energy_of_free_electrons_eV": 2.94, "least_unscreened_plasma_energy_over_polarisations_eV": 2.47, "polarisation_of_plasmon_and_onset": "across c", "lowest_plasmon_eV": 15.45, "interband_onset_eV": null, "reflectance_percent": {"450 nm": 50, "550 nm": 48, "633 nm": 50, "650 nm": 50}, "permittivity_at_633_nm": {"ε1": 5.5, "ε2": 18}, "interband_ε2": {"0.5 eV": 43, "0.75 eV": 39, "1 eV": 29, "1.25 eV": 23, "1.5 eV": 26, "2 eV": 18, "3 eV": 14, "5 eV": 9.7}, "colour_CIELAB": {"L*": 75, "a*": 0, "b*": -1, "C*": 1}, "sunlight_absorbed_by_an_opaque_piece_percent": 47, "daylight_through_a_10_nm_film_percent": 24, "width_of_hyperbolic_range_eV": 0.0, "absorption_of_a_small_sphere_in_water_um2_per_um3": {"400 to 700 nm": 13, "700 to 1350 nm": 5.2}, "mean_interband_ε2_from_800_to_2500_nm": 32}, "ground_state": {"method": "r²SCAN", "program": "dft", "energy_above_hull_meV_per_atom": 56, "magnetic_order": "none"}, "notes_on_the_results": {"notes": ["The free electrons' plasma energy is 2.94 eV (3.1 across c and 2.5 along c). The plasmon is given for light polarised across c, where the crystal conducts best. That polarisation's ε₁ first rises through zero at 0.97 eV, but with an ε₂ of 20 that is too damped to count as a plasmon. The lowest zero that is sharp, or has little loss, is the plasmon at 15.45 eV.", "For light polarised across c, the ε₂ of the transitions between bands is already over 1 at 0.3 eV, the lowest energy that is looked at, so no onset is given. A clear window, in which it stays under 1 just above the plasmon, is looked for only where the plasmon lies under 5 eV.", "At 633 nm, by axis, ε is 9.3 + 18i across c and −2.0 + 18i along c. Depending on the polarisation, it reflects 47% across c and 54% along c, a contrast of 7 points.", "The absorption of a small sphere of it in water has no strong, clear peak between 0.5 and 5 eV, but rises to 50 μm² per μm³ by 5 eV. The sphere's plasmon needs ε₁ near −3.5 and a small ε₂.", "From 2.55 eV to 3.90 eV, ε₁ is negative for one polarisation and positive for another, and that is the widest of several such stretches. But to count as hyperbolic it has to be larger in size than ε₂ in both, and no such range is 0.05 eV wide. Within that stretch it comes nearest at 3.12 eV, where ε is 3.6 + 15i across c and −4.1 + 17i along c."]}, "run_times": {"this_property": ["r²SCAN single point with independent-particle optics (10 atoms, 324 k-points, 162-point k-mesh for the optics, 163 bands, k·p interpolation between the k-points): 1.8 min on 4 vCPUs (AMD EPYC)."]}}